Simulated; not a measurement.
{"formula": "CsPuCl4", "space_group": "P2_1/c", "property": "effective masses", "method": {"name": "r²SCAN+rVV10 without spin–orbit coupling or phonons, as the bare bands' conductivity masses, averaged over each edge's carriers at 300 K", "program": "The DFT code and BoltzTraP2 26.3.1"}, "notes": ["A carrier's mass is the harmonic mean over directions.", "The distance to the next band is the least at one k-point, among the states within 0.1 eV of the edge.", "A density-of-states mass is that of one band with both spins which would hold as many carriers.", "The moments are held in their order, which a real crystal may have lost at 300 K. Another order, even of nearly the same energy, can halve or double a heavy mass.", "Values are capped at 50 mₑ. A heavier mass is only rough, and the interpolation's noise can make it far too light.", "In reality an actinide's 5f bands are much changed by spin–orbit coupling and by correlation, which are left out, so the figures for any edge that is made of them are only a rough guide.", "Coordinates of k are in the reciprocal axes of the conventional cell.", "The remaining notes are on the crystal's structure and ground state.", "A partly filled 5f shell has several states in r²SCAN, and a calculation can end in one that is up to 0.1 eV per atom above the lowest, with another gap and another ranking of the magnetic orders.", "r²SCAN puts the filled 5f levels of plutonium too high and the empty ones too low, so the real gap may be much wider than r²SCAN's, as it was by 1.5 to 2 eV in our tests of three dioxides.", "With spin–orbit coupling a gap in r²SCAN+rVV10 is usually too narrow, so it needn't be nearer the real one than the gap without.", "r²SCAN+rVV10 can choose the wrong magnetic order, or give one to a crystal that really has none."], "caution": "Some of these results are doubtful; see the notes after them.", "values": {"electron_mass_mₑ": 9.3, "electron_masses_by_direction_mₑ": {"along c": 5.2, "along b": 7.6, "normal to the bc plane": "over 50"}, "electron_density_of_states_mass_mₑ": 6.6, "effective_density_of_conduction_states_at_300_K_per_cm3": 4.2e+20, "conduction_bottom_at": "zone-boundary point k = (0.5, 0, 0)", "distance_to_the_next_conduction_band_of_its_spin_eV": 0.0, "distance_to_the_conduction_bottom_of_the_other_spin_eV": 1.64, "hole_mass_mₑ": "over 50", "hole_masses_by_direction_mₑ": {"along c": "over 50", "along b": "over 50", "normal to the bc plane": "over 50"}, "hole_density_of_states_mass_mₑ": 20, "effective_density_of_valence_states_at_300_K_per_cm3": 2.2e+21, "valence_top_at": "Γ", "distance_to_the_next_valence_band_of_its_spin_eV": 0.0, "distance_to_the_valence_top_of_the_other_spin_eV": 2.23}, "structure": {"cell": {"a": 8.285, "b": 7.479, "c": 6.47, "beta": 85.61}, "sites": [["Cs", "2a", 0, 0, 0], ["Pu", "2d", 0.5, 0, 0.5], ["Cl", "4e", 0.1953, 0.0987, 0.4718], ["Cl", "4e", 0.3997, 0.6658, 0.3667]], "relaxed_in": "r²SCAN+rVV10", "starting_structure": "a calculated one from the Alexandria database"}, "ground_state": {"method": "r²SCAN+rVV10", "program": "dft", "energy_above_hull_meV_per_atom": 50, "magnetic_order": "ferromagnetic", "kind_of_order_is_decided_in_this_method": false}, "notes_on_the_results": {"notes": ["The conduction band comes within 0.02 eV of its bottom at Γ too.", "Electrons, whose edge lies at the zone-boundary point k = (0.5, 0, 0): 5.24 mₑ along c, 7.57 along b and over 1900 normal to the bc plane, with a harmonic mean of 9.27. Their band comes within 0.02 eV of that edge at Γ, where the gap counts as direct. Their density-of-states mass, that of one band with both spins which would hold as many carriers as all their valleys do, is 6.55 mₑ. At the edge's own wavevector, the next band of its spin lies 0.28 eV higher. Among the states within 0.1 eV of the edge, that vertical distance falls to zero. The other spin's edge lies about 1.64 eV higher.", "Holes, whose edge lies at Γ: 160 mₑ along c, 180 along b and 3300 normal to the bc plane, with a harmonic mean of 250. Their density-of-states mass, that of one band with both spins which would hold as many carriers as all their valleys do, is 19.6 mₑ. At the edge's own wavevector, the next band of its spin lies 0.02 eV lower. Among the states within 0.1 eV of the edge, that vertical distance falls to zero. The other spin's edge lies about 2.23 eV lower.", "The gap of these bands, 0.92 eV, is well under HSE06's, 3.34, so their edges may be other states than the real ones, or have other shapes.", "The remaining notes are on the crystal's structure and ground state.", "The ground state's moments on plutonium are the spins alone, without the orbital moments that spin–orbit coupling brings. The real moments on plutonium, and their order, may be quite different, or they may vanish.", "The magnetic order is undecided, since the lowest states are too close to rank with confidence."], "on_the_method": {"known_error": "We have no test on magnets or on bands as narrow as its electrons' and holes', whose masses depend strongly on the functional, and whose real carriers often hop as small polarons."}}, "run_times": {"this_property": ["r²SCAN+rVV10 single point with band energies, 6 runs (12 atoms, 96 k-points, spin-polarised): from 63 s (bands at 1 k-point) to 3.8 min (bands at 275 k-points) on 16 vCPUs, summing to 13 min.", "BoltzTraP2, band interpolation and Boltzmann transport (12 atoms, 10 bands, 433 irreducible k-points): 7 s on 4 vCPUs (AMD EPYC).", "Together these used 3.6 vCPU-hours."]}}